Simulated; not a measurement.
{"formula": "ScPt2Al", "space_group": "Pmmm", "property": "electric field gradients and quadrupole couplings", "method": {"name": "r²SCAN", "program": "dft", "known_error": "These runs use's own PAW data, which differ from the ground state's."}, "notes": ["The gradients are for atoms at rest. Vzz is the tensor's principal value of largest size. A coupling is the size of eQVzz/h, for the isotope's tabulated quadrupole moment Q (Stone, IAEA, INDC(NDS)-0833, 2021).", "Spin–orbit coupling is left out, which can move the gradients at and beside Pt. In our tests it moved some heavy elements' by next to nothing, and Bi's in Bi₂Se₃ by over half.", "We haven't compared a gradient at Pt with measurement, so the known error doesn't cover it."], "caution": "Some of these results are doubtful; see the notes after them.", "values": {"sites": {"Sc": {"Vzz_1e21_V_per_m2": 2.94, "asymmetry": 0.8, "isotope": "45Sc", "quadrupole_coupling_size_MHz": 15.6, "highest_NQR_line_MHz": 3.12}, "Pt": {"Vzz_1e21_V_per_m2": 11.6, "asymmetry": 0.99}, "Al": {"Vzz_1e21_V_per_m2": -0.15, "asymmetry": 0.79, "isotope": "27Al", "quadrupole_coupling_size_MHz": 0.535, "highest_NQR_line_MHz": 0.147}}}, "structure": {"cell": {"a": 2.908, "b": 3.116, "c": 6.989}, "sites": [["Sc", "1a", 0, 0, 0], ["Pt", "2t", 0.5, 0.5, 0.2795], ["Al", "1c", 0, 0, 0.5]], "relaxed_in": "r²SCAN", "starting_structure": "a calculated one from the Alexandria database"}, "ground_state": {"method": "r²SCAN", "program": "dft", "energy_above_hull_meV_per_atom": 77, "magnetic_order": "none"}, "notes_on_the_results": {"notes": ["By Löwdin's projections in the DFT code, Pt's d orbitals hold 9.03 electrons, and dxy + dx²−y² − (dxz + dyz)/2 − dz² is −0.04, with z along the axis of Vzz. These counts move charge from anions to cations, so they compare only between sites with like neighbours, and to about 0.03 electron. A positive imbalance makes Vzz more positive, but uneven p orbitals, which aren't counted, often outweigh it.", "The gradient at Pt is what is left of large parts that cancel.", "At Sc and Al, a coarser mesh of k-points may change the gradient by up to a quarter, or by 0.04 × 10²¹ V/m² where it is small.", "Where the asymmetry is near 1, Vzz's sign and axis say little.", "The remaining notes are on the crystal's structure and ground state.", "Another structure of this formula, one from OQMD in space group P6_3/mmc, lies 62 meV per atom below the crystal."]}, "run_times": {"this_property": ["r²SCAN single point with electric field gradients (4 atoms, 15,048 k-points): 87 s on 4 vCPUs (Intel Xeon).", "r²SCAN single point with electric field gradients on a coarser k-mesh as a check (4 atoms, 5,824 k-points): 36 s on 4 vCPUs (Intel Xeon).", "r²SCAN single point (4 atoms, 3,332 k-points): 45 s on 4 vCPUs (Intel Xeon).", "Together these used 11 vCPU-minutes."]}}